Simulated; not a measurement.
{"property": "adsorption energy", "adsorbate": "HCl", "adsorbate_name": "hydrogen chloride", "adsorbate_formula": "HCl", "surface": "bare Cu(100)", "series": ["Adsorption of the hydrides of Si, P, S and Cl on bare Cu(100), changing the element", "Adsorption of the hydrogen halides on bare Cu(100), changing the halogen", "Adsorption of chlorinating gases on bare Cu(100), changing the gas", "Adsorption of HCl on bare Cu, changing the face"], "definition": "The energy of the slab with one adsorbate, less those of the relaxed clean slab and the free adsorbate, so that a negative one means binding. It has no zero-point, thermal or spin–orbit term.", "method": "Plane-wave PAW DFT, with a dipole correction and Gaussian smearing of 0.2 eV, extrapolated to none. r²SCAN+rVV10 relaxed the slabs at a cutoff of 570 eV with a shifted 2×2 mesh, and their energies are single points with a shifted 4×4 mesh. rev-vdW-DF2 and vdW-DF2 each relaxed the lowest structure and its references again, with no search of its own (so a looser form may be lower in it) and with the slab scaled to its own lattice, at 510 eV (570 for vdW-DF2). The free adsorbate is in a box, at Γ with 0.01 eV of smearing. The DFT code's cutoffs are the middle of a smooth edge, and its single points have its search for lower electronic states. The slab's runs have no spin.", "slab": "The slab was cut from the bulk crystal, with 4 atomic layers. The lowest 2 are held at the bulk's places. Its cell has 64 Cu, and one adsorbate on one side, which is 0.99 per nm².", "search": "The learned potential PET-MAD with D3 and another learned potential proposed poses from 208 starts and 24 further moves. DFT took a few steps in 10 trials, and went on to relax 7. The search was for the whole molecule, and didn't look for its reactions, whose products may lie much lower. Starts were put in contact, so a barrier may lie between the gas and a structure here.", "known_errors": "Against 16 measured energies of NH₃ and small organic molecules on Cu, Ag, Au and Pt, r²SCAN+rVV10 failed our check. It missed them by 0.22 eV on average (31% of their mean), always binding too strongly, and changes between like cases by 0.22 eV (42%). The other methods' errors in the energies were 11% in rev-vdW-DF2, 34% in vdW-DF2 and 55% in RPBE (4 cases). None of those adsorbates had Cl. Against the RPA on its own structures, on Cu, Ru, Mo and TiN, r²SCAN+rVV10 bound molecules more strongly by 0.42 eV on average (44%, in 38 cases), and atoms and radicals by 0.45 eV (12%, in 17). rev-vdW-DF2 did so by 21% and 13%. In 70 random cases, two searches that were at least as thorough as this one differed by over 0.05 eV in five (by up to 1.2 eV, or about 50%), and in a sixth only one of them found a minimum with the molecule whole. So a lower structure is missed in a few per cent or more. In 25 cases, 1.3 to 2 times the area moved the energy by 0.02 eV on average (1%), and 0.19 at most. On ten metallic faces two more held layers moved CO's and O's energies by 0.06 eV on average (2%), and by 0.13 at most.", "adsorption_energy_eV": {"r²SCAN+rVV10": -0.3, "rev-vdW-DF2": -0.21, "vdW-DF2": -0.17}, "agreement": "The 3 functionals agree on the sign. They span 0.13 eV, or 43% of r²SCAN+rVV10's value.", "lower_product_from_another_start": {"about": "So in r²SCAN+rVV10 the whole adsorbate is at best metastable. The barrier to this wasn't calculated and may be high, and other products may lie lower.", "binding": "It is split into Cl (bonded to the surface's Cu) and H (bonded to the surface's Cu). Within the adsorbate 1 Cl–H bond opened.", "energy_from_the_same_zero_eV": {"r²SCAN+rVV10": -1.88, "rev-vdW-DF2": -1.42, "vdW-DF2": -1.01}}, "in_r²SCAN+rVV10": {"geometry": {"about": "A bond here is a distance within 0.4 Å of the sum of two covalent radii, or 0.3 Å with H, and a partial one within about 0.7 Å.", "binding": "Its Cl is near enough to the surface's Cu for a long or partial bond.", "bonds_to_the_surface": {"adsorbate Cl to surface Cu": {"ang": [2.77], "bond_index_ICOBI": [0.07]}}, "height_of_its_lowest_Cl_over_the_outermost_Cu_ang": 2.76, "its_most_changed_bonds_free_and_adsorbed_ang": {"Cl–H": [[1.278, 1.3]]}, "largest_move_in_the_slab_but_for_H_ang": {"Cu": 0.05}, "shortest_distance_to_its_periodic_images_ang": 9.29}, "parts_of_the_energy_eV": {"straining_the_slab": 0.01, "straining_the_adsorbate": 0.01, "joining_the_two_in_those_shapes": -0.32}, "rVV10's_term_within_the_whole_eV": -0.14, "bader_charges_e": {"net_on_the_adsorbate's_atoms": -0.02, "at_its_closest_bonds_before_and_after": {"adsorbate Cl": [-0.29, -0.32], "surface Cu": [-0.02, 0.07]}}, "dipole_of_the_free_adsorbate_debye": 1.12, "work_function_clean_and_covered_eV": [4.66, 4.56], "d_band_centre_of_the_clean_site_from_the_fermi_level_eV": {"Cu": -2.5}, "vibrations": {"about": "Harmonic and unscaled. The slab is fixed. Modes against the surface are rough, and those under 100 cm⁻¹ aren't listed.", "free_per_cm": [2974], "adsorbed_per_cm": [2653, 227], "change_of_zero_point_energy_on_adsorption_eV": 0.01}, "other_relaxed_structures": [{"binding": "Its Cl is bonded to 1 Cu of the surface.", "closest_bonds": ["adsorbate Cl to surface Cu, 2.70 Å"], "energy_from_the_same_zero_eV": -0.29}], "structure": {"about": "In Å, from the slab's nearest atom, with z along the outward normal.", "cell_ang": [[10.07, 0.0, 0.0], [0.0, 10.07, 0.0], [0.0, 0.0, 22.0]], "adsorbate": ["Cl 0.40 0.40 2.71", "H 1.23 1.23 2.15"], "nearest_atoms_of_the_slab": ["Cu 0.00 0.00 0.00", "Cu 0.01 2.55 -0.06", "Cu 2.55 0.01 -0.06", "Cu 2.52 2.52 -0.06", "Cu 1.26 1.26 -1.78", "Cu 0.01 -2.53 -0.06", "Cu -2.52 0.01 -0.06", "Cu -2.51 2.53 -0.06", "Cu 2.53 -2.51 -0.06", "Cu 0.01 5.04 -0.05"]}}, "as_the_other_functionals_relaxed_it": {"rev-vdW-DF2": {"lattice_longer_by_percent": 1.3, "binding": "No atom of it is within bonding distance of the surface, and it has no ordinary hydrogen bond.", "distance_from_its_Cl_to_Cu_ang": 3.3}, "vdW-DF2": {"lattice_longer_by_percent": 5.4, "binding": "No atom of it is within bonding distance of the surface, and it has no ordinary hydrogen bond.", "distance_from_its_H_to_Cu_ang": 2.63}}, "orbital_levels_from_the_vacuum_eV": {"about": "An empty level within 1.2 eV of the vacuum is left out.", "r²SCAN+rVV10": {"free_adsorbate": {"highest_filled": -8.34}}}, "runs_below": "They are those on the slab with its adsorbate, and any that ran out of memory. The references' had like inputs, and are left out with their warnings. The first steps were stopped after six on purpose, which the DFT code can call a failure.", "run_times": ["relaxations with a learned potential, and not DFT (66 atoms): 12 s on one shared H100.", "search for poses with the learned potential PET-MAD-S 1.6.0 and D3 (66 atoms): 330 s on 16 vCPUs (Intel Xeon).", "r²SCAN+rVV10 first steps from several poses in the DFT code, 3 runs (66 atoms): 339 to 769 s each on 8 vCPUs (AMD EPYC).", "r²SCAN+rVV10 relaxation, 7 runs (66 atoms): 98 to 370 s each on 8 vCPUs (AMD EPYC).", "r²SCAN+rVV10 forces at displaced structures, for vibrations, in the DFT code (66 atoms): 703 s on 8 vCPUs (AMD EPYC).", "r²SCAN+rVV10 single point, 3 runs (66 atoms): 191 to 482 s each on 16 vCPUs (AMD EPYC).", "rev-vdW-DF2 relaxation, 2 runs (66 atoms): 51 to 280 s each on 8 vCPUs (AMD EPYC).", "rev-vdW-DF2 single point, 2 runs (66 atoms): 59 to 62 s each on 16 vCPUs (AMD EPYC, Intel Xeon).", "vdW-DF2 relaxation, 2 runs (66 atoms): 309 to 402 s each on 8 vCPUs (AMD EPYC).", "vdW-DF2 single point, 2 runs (66 atoms): 54 to 81 s each on 16 vCPUs (AMD EPYC)."]}